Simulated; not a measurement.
{"formula": "K2AsBr5", "space_group": "I4mm", "property": "band gap", "method": {"name": "HSE06, without phonons or spin–orbit coupling, but for the values that name the coupling", "program": "dft", "known_error": "In our tests on 150 semiconductors to which it gave 1 to 4 eV, HSE06 missed the measured gap by 0.3 eV on average, and was up to about 1 eV too narrow in ionic ones."}, "notes": ["In our tests on 16 gaps under 4 eV, HSE06 with the coupling was 0.2 eV narrower than measured on average, and it can be 1 eV narrower in an ionic crystal.", "Coordinates of k are in the reciprocal axes of the conventional cell."], "values": {"band_gap_eV": 3.34, "gap_type": "indirect", "valence_top_at": "zone-boundary point k = (0.5, 0.5, 0)", "conduction_bottom_at": "zone-boundary point k = (0.5, 0, 0.5)", "least_direct_gap_eV": 3.6, "least_direct_gap_at": "zone-boundary point k = (0.5, 0, 0.5)", "band_gap_with_spin_orbit_eV": 3.28}, "structure": {"cell": {"a": 7.727, "c": 8.963}, "sites": [["K", "4b", 0, 0.5, 0], ["As", "2a", 0, 0, 0.2444], ["Br", "2a", 0, 0, 0.9842], ["Br", "8c", 0.2425, 0.2425, 0.2503]], "relaxed_in": "r²SCAN+rVV10", "starting_structure": "a calculated one from the Alexandria database"}, "ground_state": {"method": "r²SCAN+rVV10", "program": "dft", "energy_above_hull_meV_per_atom": 35, "band_gap_eV": 2.75, "magnetic_order": "none"}, "notes_on_the_results": {"notes": ["The gap with spin–orbit coupling is HSE06's, less the 0.06 eV that the coupling takes from the gap in r²SCAN on this structure."]}, "run_times": {"this_property": ["HSE06 single point with band energies (8 atoms, 45 k-points, bands at 4 k-points): 20 s on 16 vCPUs (Intel Xeon).", "r²SCAN single point, 2 runs (8 atoms): 7 s (45 k-points) and 9 s (192 k-points) on 4 vCPUs.", "r²SCAN single point with band energies, 2 runs (8 atoms, 45 k-points): 7 s (bands at 20 k-points) and 9 s (bands at 38 k-points) on 4 vCPUs (AMD EPYC).", "r²SCAN+SOC single point with band energies (8 atoms, 45 k-points, with a search for the band edges over many further k-points): 24 s on 16 vCPUs (Intel Xeon).", "Together these used 14 vCPU-minutes.", "Of these, the runs added for a study of the band edges with spin–orbit coupling (methods run: r²SCAN, r²SCAN+SOC) used 8.5 vCPU-minutes.", "A calculation may also rest on runs that weren't added for it."]}}